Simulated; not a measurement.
{"formula": "C2H8N4O6Zn", "space_group": "P-1", "property": "electric field gradients and quadrupole couplings", "method": {"name": "r²SCAN+rVV10", "program": "dft", "known_error": "In our tests on 74 crystals, 83 quadrupole couplings of various elements lay typically 10% from the measured ones, and within 25% four times in five, though small ones can be far off."}, "notes": ["The gradients are for atoms at rest. Vzz is the tensor's principal value of largest size. A coupling is the size of eQVzz/h, for the isotope's tabulated quadrupole moment Q (Stone, IAEA, INDC(NDS)-0833, 2021). A site's number counts its element's sites in the structure's order.", "Our tests had no ²H, and no ¹⁴N in a molecule. Where water or a CH₃, NH₃ or NH₄ group turns, a measured coupling is an average, and can be far smaller.", "The remaining notes are on the crystal's structure and ground state.", "In a crystal of molecules, the gap in r²SCAN+rVV10 was typically 35 to 45% narrower than by G₀W₀ in our tests."], "caution": "Some of these results are doubtful; see the notes after them.", "values": {"sites": {"Zn": {"Vzz_1e21_V_per_m2": 1.28, "asymmetry": 0.25, "isotope": "67Zn", "quadrupole_coupling_size_MHz": 3.79, "highest_NQR_line_MHz": 1.12}, "C1": {"Vzz_1e21_V_per_m2": -1.48, "asymmetry": 0.53}, "C2": {"Vzz_1e21_V_per_m2": 3.44, "asymmetry": 0.15}, "O1": {"Vzz_1e21_V_per_m2": -13.6, "asymmetry": 0.68, "isotope": "17O", "quadrupole_coupling_size_MHz": 8.42, "highest_NQR_line_MHz": 2.35}, "O2": {"Vzz_1e21_V_per_m2": -14.9, "asymmetry": 0.66, "isotope": "17O", "quadrupole_coupling_size_MHz": 9.25, "highest_NQR_line_MHz": 2.59}, "O3": {"Vzz_1e21_V_per_m2": -12.2, "asymmetry": 0.76, "isotope": "17O", "quadrupole_coupling_size_MHz": 7.53, "highest_NQR_line_MHz": 2.07}, "O4": {"Vzz_1e21_V_per_m2": -10.9, "asymmetry": 0.8, "isotope": "17O", "quadrupole_coupling_size_MHz": 6.77, "highest_NQR_line_MHz": 1.85}, "O5": {"Vzz_1e21_V_per_m2": -12.3, "asymmetry": 0.89, "isotope": "17O", "quadrupole_coupling_size_MHz": 7.63, "highest_NQR_line_MHz": 2.05}, "O6": {"Vzz_1e21_V_per_m2": -12.6, "asymmetry": 0.59, "isotope": "17O", "quadrupole_coupling_size_MHz": 7.8, "highest_NQR_line_MHz": 2.21}, "N1": {"Vzz_1e21_V_per_m2": -8.69, "asymmetry": 0.57, "Vzz_axis": "at 55° to its shortest bond (to N)", "isotope": "14N", "quadrupole_coupling_size_MHz": 4.29, "highest_NQR_line_MHz": 3.83}, "N2": {"Vzz_1e21_V_per_m2": -8.54, "asymmetry": 0.34, "Vzz_axis": "at 65° to its shortest bond (to N)", "isotope": "14N", "quadrupole_coupling_size_MHz": 4.22, "highest_NQR_line_MHz": 3.52}, "N3": {"Vzz_1e21_V_per_m2": -6.96, "asymmetry": 0.87, "Vzz_axis": "at 53° to its shortest bond (to N)", "isotope": "14N", "quadrupole_coupling_size_MHz": 3.44, "highest_NQR_line_MHz": 3.33}, "N4": {"Vzz_1e21_V_per_m2": -7.19, "asymmetry": 0.51, "Vzz_axis": "at 67° to its shortest bond (to N)", "isotope": "14N", "quadrupole_coupling_size_MHz": 3.56, "highest_NQR_line_MHz": 3.12}, "H1": {"Vzz_1e21_V_per_m2": 3.24, "asymmetry": 0.13, "isotope": "2H", "quadrupole_coupling_size_MHz": 0.224, "highest_NQR_line_MHz": 0.175}, "H2": {"Vzz_1e21_V_per_m2": 3.1, "asymmetry": 0.13, "isotope": "2H", "quadrupole_coupling_size_MHz": 0.215, "highest_NQR_line_MHz": 0.168}, "H3": {"Vzz_1e21_V_per_m2": 3.64, "asymmetry": 0.12, "isotope": "2H", "quadrupole_coupling_size_MHz": 0.252, "highest_NQR_line_MHz": 0.196}, "H4": {"Vzz_1e21_V_per_m2": 3.94, "asymmetry": 0.12, "isotope": "2H", "quadrupole_coupling_size_MHz": 0.273, "highest_NQR_line_MHz": 0.213}, "H5": {"Vzz_1e21_V_per_m2": 3.42, "asymmetry": 0.1, "isotope": "2H", "quadrupole_coupling_size_MHz": 0.236, "highest_NQR_line_MHz": 0.183}, "H6": {"Vzz_1e21_V_per_m2": 3.32, "asymmetry": 0.12, "isotope": "2H", "quadrupole_coupling_size_MHz": 0.229, "highest_NQR_line_MHz": 0.179}, "H7": {"Vzz_1e21_V_per_m2": 3.54, "asymmetry": 0.11, "isotope": "2H", "quadrupole_coupling_size_MHz": 0.244, "highest_NQR_line_MHz": 0.19}, "H8": {"Vzz_1e21_V_per_m2": 3.1, "asymmetry": 0.13, "isotope": "2H", "quadrupole_coupling_size_MHz": 0.214, "highest_NQR_line_MHz": 0.168}}}, "structure": {"cell": {"a": 7.065, "b": 7.38, "c": 8.748, "alpha": 96.11, "beta": 113.56, "gamma": 108.05}, "sites": [["Zn", "2i", 0.2434, 0.3029, 0.2698], ["C", "2i", 0.3399, 0.5443, 0.7582], ["C", "2i", 0.4976, 0.6909, 0.9276], ["O", "2i", 0.0931, 0.8621, 0.8559], ["O", "2i", 0.1851, 0.5479, 0.2002], ["O", "2i", 0.2855, 0.0494, 0.328], ["O", "2i", 0.3031, 0.2328, 0.0494], ["O", "2i", 0.3451, 0.0015, 0.6465], ["O", "2i", 0.4281, 0.7316, 0.0331], ["N", "2i", 0.0674, 0.3213, 0.5416], ["N", "2i", 0.1296, 0.4176, 0.7016], ["N", "2i", 0.2344, 0.3882, 0.5036], ["N", "2i", 0.4071, 0.5276, 0.6371], ["H", "2i", 0.0742, 0.5892, 0.2183], ["H", "2i", 0.1524, 1.0027, 0.9179], ["H", "2i", 0.1969, 0.8068, 0.9248], ["H", "2i", 0.2307, 0.61, 0.1217], ["H", "2i", 0.2021, 0.8918, 0.6112], ["H", "2i", 0.2994, 0.0448, 0.4437], ["H", "2i", 0.3862, 0.0902, 0.7559], ["H", "2i", 0.4228, 0.038, 0.3317]], "relaxed_in": "r²SCAN+rVV10", "starting_structure": "a measured one from the Crystallography Open Database"}, "ground_state": {"method": "r²SCAN+rVV10", "program": "dft", "energy_above_hull_meV_per_atom": 139, "magnetic_order": "none"}, "notes_on_the_results": {"notes": ["By Löwdin's projections, N1's p orbital along the axis of Vzz holds 1.46 electrons, and the two across it 1.07 each on average; N2's p orbital along the axis of Vzz holds 1.52 electrons, and the two across it 1.12 each on average; N4's p orbital along the axis of Vzz holds 1.54 electrons, and the two across it 1.15 each on average. These counts move charge from anions to cations, so they compare only between sites with like neighbours, and to about 0.03 electron. In our tests such counts followed large changes of a gradient, but not always those of about 10%.", "Where the asymmetry is near 1, Vzz's sign and axis say little.", "The remaining notes are on the crystal's structure and ground state.", "Its volume ends 6% smaller than in the measured structure from which it began. The calculation leaves out thermal and zero-point expansion."]}, "run_times": {"this_property": ["r²SCAN+rVV10 single point with electric field gradients (42 atoms, 100 k-points): 20 s on 16 vCPUs (AMD EPYC).", "r²SCAN+rVV10 single point (42 atoms, 100 k-points): 30 s on 16 vCPUs (AMD EPYC).", "Together these used 13 vCPU-minutes."]}}